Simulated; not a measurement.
{"formula": "KMn(CO3)F", "space_group": "P-6c2", "property": "band gap", "method": {"name": "HSE06, without phonons or spin–orbit coupling", "program": "dft", "known_error": "We have no test on such salts of divalent manganese, and in our tests on ten ionic halides without moments, to which it gave 4 to 6 eV, HSE06 was 1.1 to 2.6 eV narrower than the measured band gap."}, "notes": ["Whether the gap is direct is judged in the zone of the magnetic cell, which is twice as large as the crystal's primitive cell and folds its bands.", "Excitations within a partly filled d shell can absorb light far below this gap.", "The remaining notes are on the crystal's structure and ground state.", "r²SCAN+U can choose the wrong magnetic order, or give one to a crystal that really has none."], "structure": {"cell": {"a": 5.118, "c": 8.456}, "sites": [["K", "2a", 0, 0, 0], ["Mn", "2d", "1/3", "2/3", 0.25], ["C", "2f", "2/3", "1/3", 0.25], ["O", "6k", 0.3949, 0.1094, 0.25], ["F", "2c", "1/3", "2/3", 0]], "relaxed_in": "r²SCAN+U (U = 1.7 eV on Mn)", "starting_structure": "a calculated one from the Open Quantum Materials Database"}, "values": {"band_gap_eV": 5.31, "gap_type": "indirect", "least_direct_gap_eV": 5.44, "sizes_of_the_largest_moments_within_atomic_spheres_μB": {"Mn": 4.22}}, "ground_state": {"method": "r²SCAN+U", "program": "dft", "energy_above_hull_meV_per_atom": 0, "band_gap_eV": 4.19, "magnetic_order": "antiferromagnetic"}, "run_times": {"this_property": ["HSE06 single point (28 atoms, 16 k-points, spin-polarised): 40 s on 16 vCPUs (AMD EPYC)."]}}